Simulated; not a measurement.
{"formula": "CrMnRuSi", "space_group": "F-43m", "property": "plasma frequency and Fermi velocity", "method": {"name": "r²SCAN", "program": "The DFT code and BoltzTraP2 26.3.1", "known_error": "In our tests on 28 metals, its plasma frequencies missed the measured ones by 13% in the median and were mostly too high, most of all in the magnets Fe and FeSn, at 1.7 and 2.6 times the measured."}, "notes": ["BoltzTraP2 interpolated the bands from 145 irreducible k-points. The sums over the Fermi surface are at 300 K, without spin–orbit coupling. The plasma frequency is Drude's, unscreened. All electrons are taken to have one mean free path λ, which isn't calculated. Correlations that make electrons heavier are left out.", "These are the figures of the magnetic order that is given, and can change much with that order.", "The remaining notes are on the crystal's structure and ground state.", "r²SCAN can give a metal moments that are too large, or that the real one lacks, and can choose the wrong order."], "structure": {"cell": {"a": 5.893}, "sites": [["Cr", "4a", 0, 0, 0], ["Mn", "4c", 0.25, 0.25, 0.25], ["Ru", "4b", 0.5, 0.5, 0.5], ["Si", "4d", 0.75, 0.75, 0.75]], "relaxed_in": "r²SCAN", "starting_structure": "a calculated one from the Open Quantum Materials Database"}, "values": {"plasma_frequency_eV": 3.67, "rms_fermi_velocity_1e5_m_per_s": 3.55, "resistivity_times_mean_free_path_1e-16_ohm_m2": 14.0, "spin_polarisation_of_current_percent": 93}, "ground_state": {"method": "r²SCAN", "program": "dft", "energy_above_hull_meV_per_atom": 0, "magnetic_order": "ferrimagnetic"}, "notes_on_the_results": {"notes": ["The mean plasma frequency is 3.61 eV for the majority spin and 0.67 eV for the minority spin, which add in squares. In these sums the two spins have 0.51 and 0.02 states per eV and atom, with root-mean-square velocities of 3.54 and 3.80 × 10⁵ m/s. With one relaxation time, the current's spin polarisation is 93%, in favour of the majority spin."]}, "run_times": {"this_property": ["r²SCAN single point with band energies, 3 runs (4 atoms, 16×16×16 k-mesh, spin-polarised): from 17 s (bands at 56 k-points) to 27 s (bands at 320 k-points) on 4 vCPUs (AMD EPYC), summing to 61 s.", "BoltzTraP2, band interpolation and Boltzmann transport, 2 runs (4 atoms, 6 bands): 7 s (56 irreducible k-points) and 7 s (145 irreducible k-points) on 4 vCPUs (AMD EPYC).", "Together these used 5.0 vCPU-minutes."]}}